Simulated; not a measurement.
{"title": "HF breaking the Sn–Si dimer bond of (*Si)₂(*SiH)SnF, on Si(100)-(2×1), with one H on each dimer atom", "sort": "cleavage of a dimer bond", "process": "chemical etching, by neutral molecules or atoms in a vacuum, with no ions, light or solvent", "equation": "(*Si)₂(*SiH)SnF + HF(g) → (*Si)₂SnF₂ + *SiH₂", "notation": "A star marks an atom that is bound to the rest of the solid, a dot a dangling bond, and (g) one molecule or atom in the gas.", "surface": "Si(100)-(2×1), with one H on each dimer atom. Sn took the place of the reacting Si atom. On the reacting Sn atom, F took the place of H.", "molecules": ["HF, hydrogen fluoride"], "series": [{"series": "A molecule breaks one of a surface atom's bonds (the etchant: HF; the surface: Si(100)-(2×1), with one H on each dimer atom; the site: 1; the bond: to *SiH (a dimer bond); the atom's end groups: F; the atom's bonds to the solid: 3; the reacting element: Sn)", "what_changes": "the proton's relay", "here": "none"}, {"series": "A molecule breaks one of a surface atom's bonds (the etchant: HF; the proton's relay: none; the surface: Si(100)-(2×1), with one H on each dimer atom; the site: 1; the atom's end groups: F; the atom's bonds to the solid: 3; the reacting element: Sn; the kind of bond: one to the solid)", "what_changes": "the bond", "here": "to *SiH (a dimer bond)"}, {"series": "A molecule breaks one of a surface atom's bonds (the etchant: HF; the proton's relay: none; the surface: Si(100)-(2×1), with one H on each dimer atom; the site: 1; the bond: to *SiH (a dimer bond); the atom's end groups: F; the atom's bonds to the solid: 3)", "what_changes": "the reacting element", "here": "Sn"}], "method": {"slab": "The slab was cut from the bulk crystal, with 7 atomic layers and an H-capped back. The lowest 2 layers and their H are held. For this record DFT relaxed all but the 32 held atoms of the slab's 80 (SnSi₅₅H₂₃F), in a periodic cell of 10.87 by 10.87 Å at 90° (1.18 nm²) that is 25 Å high. The cell's sides and the held atoms' places were set beforehand, with our DFT code, another plane-wave PAW code.", "dft": "Plane-wave PAW DFT in VASP 6.6.1, with a cutoff of 500 eV, a 2×2 mesh of k-points shifted from Γ by 0.5 and 0.5 of a step, Gaussian smearing of 0.01 eV and a dipole correction. Each gas is one molecule in a box, at the same cutoff. The PAW datasets are VASP's F_GW_new, H_GW, Si and Sn_d, whose projectors are applied in real space on slabs. Structures were converged on r²SCAN+rVV10's own forces, to 0.03 eV/Å unless a doubt says otherwise, by our optimiser, in which a learned potential only chooses the next point. Each energy is then a single point from a fresh start, with its total moment held at a whole number. Where a closed shell on a slab had orbitals that polarise easily, or a narrow gap, a start with opposed moments was tried too, and a triplet if that won, if the gap was narrow or, in r²SCAN+rVV10, if one atom had filled and empty levels close together. A molecule with a small gap was tried at other total moments. Other methods began from r²SCAN+rVV10's moments, and on a slab kept an open shell's total. The lowest state is given, and that search can miss a lower one. The values in HSE06-D3(BJ), rev-vdW-DF2 and RPBE are such single points on r²SCAN+rVV10's structures, and not those methods' own minima or saddles. RPBE has no dispersion term, so can put a state that dispersion binds, as it does a large adsorbed molecule, far too high. Short launches in RPBE start each run, seed its spins, and print the charges of r²SCAN+rVV10's orbitals, which they then hold still. Their energies and forces, of which VASP can warn, aren't used. HSE06's exact exchange is on VASP's coarser grid (PRECFOCK = Fast), which by an estimate puts about 1% of such cases off by 0.02 to 0.05 eV, or over 10% of a small value.", "search": "Paths were searched with the potential PET-MAD (PET-MAD-S 1.6, learned from r²SCAN without spin), with D3(BJ) added. From 1 choice of reacting atoms it relaxed 96 poses with the bonds half made, tried to climb from 2 of them to saddles, and drove the bonds from 10 other starts, and found 9 paths, repeats included. 2 of the lowest paths were then tried in DFT. The record gives one that runs downhill from the gas if there is one, and otherwise the lowest, preferring those without side reactions. Each saddle has a negative curvature in DFT, and was followed down on both sides. A lower path, or another reaction altogether, may exist. Any barrier between the gas and the path's start wasn't searched for in DFT. Beside those counts, a second search from 21 new starts, with another learned potential, offered DFT one further path. The lowest product was also sought by a second search, from new starts.", "clusters": "A value “on a cluster” is the slab's in HSE06-D3(BJ), plus the named method's less HSE06-D3(BJ)'s on H14F2Si8Sn, which is cut from each structure around the reacting atoms, with H on its 12 cut bonds. A gas is its own cluster. Those runs are PySCF's, all-electron and scalar-relativistic (X2C), with density fitting and no counterpoise correction. The functionals are in x2c-TZVPPall with added diffuse functions, and the VV10 and rVV10 terms are evaluated on densities that were converged without them. Whatever the cluster leaves out, such as most of a molecule's binding by dispersion, stays the hybrid's. As a test of the cut, the change from r²SCAN+rVV10 to HSE06-D3(BJ) in the barrier differs by 0.02 eV between cluster and slab, or 1% of that value. In six steps of deposition, ωB97M-V's values on a cluster lay a mean 0.07 eV (6%) from its values on the whole slab in our DFT code, mostly binding more, and 0.19 eV (25%) for one adsorption.", "zero_point_terms": "They are harmonic, from the vibrations of 10 atoms at and around the reacting bonds, with all the others held. DFT's are from central differences of 0.03 Å, which soften the turning of an X–H, so that a free H₂'s or HF's reads up to about 200i cm⁻¹. "}, "known_errors": ["Where 17 saddles from the same search were set against experiments, mostly for small molecules on silicon and metals, r²SCAN+rVV10's energy from the gas was off by 0.38 eV on average (70% of their mean size), and too low in 16. Against seven measured activation energies of eliminations from silanes, halodisilanes and germanes in the gas, r²SCAN+rVV10 with zero-point terms was off by 0.18 eV on average (8%), and missed our mark on the changes between like reactions (0.28 eV off, or about 100% of their mean size). On those molecules ωB97M-V (7%) and CCSD(T) (5%) met our marks. The highest step of one atom's removal didn't predict the measured activation energies of eight whole etches of Si and SiO₂, and missed our mark. Three of those, all by halogens or their atoms, had a stage for which no path to a stable product was found, and the other five were off by 0.8 eV on average (about 80%). These checks, and any counts of repeated searches, are from calculations in our DFT code, another code. The quickest 26 of 28 steps that were searched afresh in both codes had the same sort of outcome, though in one a search found only a part of the path. Their r²SCAN+rVV10 barriers and other energies differed by a mean 0.018 eV (under 2%), and by at most 0.05 eV but for two reaction energies (0.13 and 0.28 eV), whose searches probably found different products. The other 2 weren't compared.", "In a random 44 steps with a whole barrier, a harder search from another seed moved that by a mean 0.04 eV (3%), and lowered no highest saddle by over 0.05 eV, but in two it found only a barrier 0.3 or 0.5 eV (5 or 48%) higher. Of eight with a partial or stray path, it lowered one by 1.05 eV (75% of those barriers' mean). Of 11 with no barrier, it gave a saddle in one. ", "Energies are electronic ones, extrapolated to no smearing, with no zero-point, thermal or entropy terms and no spin–orbit coupling. They hold for this slab and coverage, and the slab's size wasn't varied for this case."], "doubts": ["This is the flat monohydride, whereas a wafer that was last cleaned in HF is rougher and richer in H."], "reacting_bonds": {"mechanism_searched": "The reacting Sn atom gains F, and the Si atom from which it parts gains H.", "site_and_mechanism": "directly", "bonds_to_form": ["Sn49–F81", "Si52–H82"], "bonds_to_break": ["F81–H82", "Sn49–Si52"]}, "outcome": "One saddle was found on the path.", "values": [{"quantity": "barrier", "definition": "The energy of the saddle less that of the adsorbed complex. The path itself starts 0.08 eV above the latter, and no barrier between those two was calculated.", "eV": {"r²SCAN+rVV10": 1.35, "HSE06-D3(BJ)": 1.46, "rev-vdW-DF2": 1.28, "RPBE": 1.3, "ωB97M-V on a cluster": 1.52}, "agreement": "The slab's 3 methods with dispersion span 0.18 eV, or 13% of r²SCAN+rVV10's value.", "zero_point_term_to_add_eV": {"r²SCAN+rVV10": -0.13}}, {"quantity": "saddle's energy from the gas", "definition": "The energy of the saddle less that of the reactants apart. It's negative where the saddle lies below the gas's level.", "eV": {"r²SCAN+rVV10": 0.71, "HSE06-D3(BJ)": 0.9, "rev-vdW-DF2": 0.7, "RPBE": 1.06, "ωB97M-V on a cluster": 0.96}, "agreement": "The slab's 3 methods with dispersion agree on the sign, and span 0.20 eV, or 28% of r²SCAN+rVV10's value. RPBE, without dispersion, has the same sign as r²SCAN+rVV10.", "zero_point_term_to_add_eV": {"r²SCAN+rVV10": -0.05}}, {"quantity": "reverse barrier", "definition": "The energy of the saddle less that of the path's end.", "eV": {"r²SCAN+rVV10": 1.29, "HSE06-D3(BJ)": 1.26, "rev-vdW-DF2": 1.19, "RPBE": 1.12, "ωB97M-V on a cluster": 1.48}, "agreement": "The slab's 3 methods with dispersion span 0.10 eV, or 8% of r²SCAN+rVV10's value.", "zero_point_term_to_add_eV": {"r²SCAN+rVV10": -0.06}}, {"quantity": "adsorption energy", "definition": "The energy of the adsorbed complex less that of the reactants apart. It's negative where the gas binds, before it reacts. Only places near the reacting sites were searched.", "eV": {"r²SCAN+rVV10": -0.64, "HSE06-D3(BJ)": -0.56, "rev-vdW-DF2": -0.59, "RPBE": -0.25, "ωB97M-V on a cluster": -0.56}, "agreement": "The slab's 3 methods with dispersion agree on the sign, and span 0.08 eV, or 12% of r²SCAN+rVV10's value. RPBE, without dispersion, has the same sign as r²SCAN+rVV10.", "zero_point_term_to_add_eV": {"r²SCAN+rVV10": 0.08}}, {"quantity": "reaction energy", "definition": "The energy of the path's end less that of the reactants apart. It's negative where the step releases energy. The product is the minimum in which this path ends, and may not be the lowest.", "eV": {"r²SCAN+rVV10": -0.58, "HSE06-D3(BJ)": -0.36, "rev-vdW-DF2": -0.49, "RPBE": -0.07, "ωB97M-V on a cluster": -0.52}, "agreement": "The slab's 3 methods with dispersion agree on the sign, and span 0.22 eV, or 38% of r²SCAN+rVV10's value. RPBE, without dispersion, has the same sign as r²SCAN+rVV10.", "zero_point_term_to_add_eV": {"r²SCAN+rVV10": 0.01}}], "rate_constants": {"about": "log₁₀ of rates in s⁻¹ over one saddle at one site, by harmonic transition-state theory. Each takes its method's energies, and r²SCAN+rVV10's quantum vibrations of the atoms that the zero-point terms cover, with those under 50 cm⁻¹ raised to that. The spread is that of the methods with dispersion. It isn't the whole error, since tunnelling, other paths, anharmonic motion and the other atoms' entropy are left out. None is given where a barrier is too low for the theory, or from a molecule that the method binds by under 3kT. They haven't been checked against measurements, and aren't rates of growth or etching.", "tables": [{"of": "From the gas over the saddle. It's for a free site and an ideal gas at 1 Torr, and holds while adsorbed molecules mostly desorb again. None is given where they would mostly fill the site.", "rates": [{"celsius": 25, "log10_per_second": {"r²SCAN+rVV10": null, "HSE06-D3(BJ)": -11.0, "rev-vdW-DF2": -7.5, "RPBE": -13.6, "ωB97M-V on a cluster": -11.9}}, {"celsius": 250, "log10_per_second": {"r²SCAN+rVV10": -3.0, "HSE06-D3(BJ)": -4.9, "rev-vdW-DF2": -2.9, "RPBE": -6.4, "ωB97M-V on a cluster": -5.4}, "spread_in_decades": 2.5}, {"celsius": 600, "log10_per_second": {"r²SCAN+rVV10": -0.5, "HSE06-D3(BJ)": -1.6, "rev-vdW-DF2": -0.4, "RPBE": -2.5, "ωB97M-V on a cluster": -1.9}, "spread_in_decades": 1.5}]}, {"of": "From the adsorbed complex over the saddle. The molecule can desorb instead, so this doesn't rank gases by how readily they react.", "rates": [{"celsius": 25, "log10_per_second": {"r²SCAN+rVV10": -7.8, "HSE06-D3(BJ)": -9.7, "rev-vdW-DF2": -6.7, "RPBE": -7.1, "ωB97M-V on a cluster": -10.8}, "spread_in_decades": 4.1}, {"celsius": 250, "log10_per_second": {"r²SCAN+rVV10": 1.1, "HSE06-D3(BJ)": 0.0, "rev-vdW-DF2": 1.8, "RPBE": 1.6, "ωB97M-V on a cluster": -0.6}, "spread_in_decades": 2.4}, {"celsius": 600, "log10_per_second": {"r²SCAN+rVV10": 5.9, "HSE06-D3(BJ)": 5.3, "rev-vdW-DF2": 6.3, "RPBE": null, "ωB97M-V on a cluster": 4.9}, "spread_in_decades": 1.4}]}, {"of": "Backwards from the path's end over the saddle.", "rates": [{"celsius": 25, "log10_per_second": {"r²SCAN+rVV10": -8.2, "HSE06-D3(BJ)": -7.7, "rev-vdW-DF2": -6.4, "RPBE": -5.4, "ωB97M-V on a cluster": -11.4}, "spread_in_decades": 5.0}, {"celsius": 250, "log10_per_second": {"r²SCAN+rVV10": 0.8, "HSE06-D3(BJ)": 1.1, "rev-vdW-DF2": 1.8, "RPBE": 2.4, "ωB97M-V on a cluster": -1.0}, "spread_in_decades": 2.8}, {"celsius": 600, "log10_per_second": {"r²SCAN+rVV10": 5.6, "HSE06-D3(BJ)": 5.8, "rev-vdW-DF2": 6.3, "RPBE": 6.6, "ωB97M-V on a cluster": 4.5}, "spread_in_decades": 1.8}]}]}, "notes": ["A separate search over sites and conformers found no product of this equation alone that lies more than 0.05 eV below this path's."], "states": {"about": "All of these are r²SCAN+rVV10's, unless a key names another method. An atom's number is its place in the cell, and a bonded neighbour is any atom within about 1.3 times the sum of the covalent radii, which at a saddle can be a mere contact. Energies count from the surface before the step, with any arriving gas far away. An imaginary wavenumber is from DFT's curvature along a direction that the optimiser's model gave, so its size is roughly a lower limit. Stiff vibrations are the harmonic ones above 1300 cm⁻¹, of the atoms around the reacting bonds alone. A slab's gap and edges are those of the whole thin slab at its k-points, surface states and underside included, so they aren't the material's own. Those points omit Γ, so they can overstate even the slab's gap, and serve only to compare states. Where a molecule has no bound empty level, its LUMO is a state of its box. The dipole is the whole cell's, and is positive where its positive end is on top. Bader's charges are left out where their basins were doubtful, and on a slab with covalent bonds between like atoms, where their signs can mislead. Hirshfeld's are on another scale, and are usually several times smaller. ", "in_order": [{"state": "the surface before the step", "is": "a minimum", "lengths_Å": {"Sn49–Si52": 2.63}, "stiff_vibrations_per_cm": [2174], "bonded_neighbours_Å": {"Sn49": "F80 1.95, Si41 2.56, Si48 2.56, Si52 2.63", "Si52": "H75 1.49, Si44 2.35, Si43 2.35, Sn49 2.63"}, "hirshfeld_charges_e": {"Sn49": 0.29, "Si52": 0.06}, "gap_eV": {"r²SCAN+rVV10": 1.62, "HSE06-D3(BJ)": 2.04}, "band_edges_from_the_vacuum_eV": {"r²SCAN+rVV10": {"highest_filled": -5.59, "lowest_empty": -3.97}, "HSE06-D3(BJ)": {"highest_filled": -5.84, "lowest_empty": -3.8}}, "dipole_e_Å": -0.26}, {"state": "the arriving gas", "is": "a molecule of HF", "lengths_Å": {"F81–H82": 0.92}, "stiff_vibrations_per_cm": [4055], "bonded_neighbours_Å": {"F81": "H82 0.92", "H82": "F81 0.92"}, "hirshfeld_charges_e": {"F81": -0.22, "H82": 0.22}, "homo_lumo_gap_eV": {"r²SCAN+rVV10": 9.72, "HSE06-D3(BJ)": 10.73}}, {"state": "the adsorbed complex", "is": "a minimum off the path, the lowest that was found with the gas whole, which may lie at another site", "energy_eV": -0.64, "lengths_Å": {"F81–H82": 0.96, "H82–F80": 1.55, "H82–Sn49": 2.85}, "stiff_vibrations_per_cm": [2177, 3311], "bonded_neighbours_Å": {"Sn49": "F80 2.01, Si41 2.55, Si48 2.55, Si52 2.62", "F80": "Sn49 2.01", "F81": "H82 0.96", "H82": "F81 0.96"}, "hirshfeld_charges_e": {"Sn49": 0.29, "F80": -0.25, "F81": -0.21, "H82": 0.12}, "gap_eV": {"r²SCAN+rVV10": 1.62, "HSE06-D3(BJ)": 2.04}, "dipole_e_Å": -0.19}, {"state": "the path's start", "is": "a minimum", "energy_eV": -0.56, "lengths_Å": {"Sn49–F81": 3.22, "Si52–H82": 3.61, "F81–H82": 0.95, "Sn49–Si52": 2.61}}, {"state": "the saddle", "is": "a saddle", "energy_eV": 0.71, "lengths_Å": {"Sn49–F81": 2.21, "Si52–H82": 1.97, "F81–H82": 1.08, "Sn49–Si52": 3.21}, "angles_deg": {"H82–F81–Sn49": 81, "Si52–Sn49–F81": 65, "F81–H82–Si52": 168, "Sn49–Si52–H82": 46}, "imaginary_wavenumber_per_cm": 361, "stiff_vibrations_per_cm": [1545, 2104], "bonded_neighbours_Å": {"Sn49": "F80 1.96, F81 2.21, Si48 2.54, Si41 2.54, Si52 3.21", "Si52": "H75 1.50, Si43 2.35, Si44 2.35, Sn49 3.21", "F81": "H82 1.08, Sn49 2.21", "H82": "F81 1.08"}, "hirshfeld_charges_e": {"Sn49": 0.4, "Si52": 0.01, "F81": -0.15, "H82": 0.06}, "gap_eV": {"r²SCAN+rVV10": 1.64, "HSE06-D3(BJ)": 2.07}, "dipole_e_Å": -0.22}, {"state": "the path's end", "is": "a minimum", "energy_eV": -0.58, "lengths_Å": {"Sn49–F81": 1.94, "Si52–H82": 1.49, "F81–H82": 2.31, "Sn49–Si52": 3.93}, "stiff_vibrations_per_cm": [2168, 2191], "bonded_neighbours_Å": {"Sn49": "F81 1.94, F80 1.96, Si48 2.55, Si41 2.55", "Si52": "H82 1.49, H75 1.49, Si43 2.35, Si44 2.35", "F81": "Sn49 1.94", "H82": "Si52 1.49"}, "hirshfeld_charges_e": {"Sn49": 0.45, "Si52": 0.12, "F81": -0.28, "H82": -0.07}, "gap_eV": {"r²SCAN+rVV10": 1.66, "HSE06-D3(BJ)": 2.08}, "dipole_e_Å": -0.34}]}, "structures": {"about": "Positions in Å of the reacting groups and the atoms that hold them, with the vacuum along +z. The minima and saddles are r²SCAN+rVV10's. The slab is periodic in its plane, so two bonded atoms may be printed a cell apart.", "the path's start": "Si41 4.22 6.85 13.71; Si43 4.01 1.40 13.73; Si44 6.75 4.15 13.75; Si48 1.30 3.93 13.71; Sn49 3.25 4.89 15.04; Si52 5.10 3.04 15.01; H75 5.53 2.60 16.36; F80 2.84 5.41 16.93; F81 5.26 5.57 17.46; H82 4.31 5.56 17.47", "the saddle": "Si41 4.28 6.89 13.65; Si43 4.02 1.44 13.76; Si44 6.72 4.13 13.76; Si48 1.27 3.87 13.65; Sn49 2.86 5.29 15.03; Si52 5.13 3.02 15.09; H75 5.90 2.25 16.13; F80 1.66 6.49 16.02; F81 3.49 4.65 17.05; H82 4.14 4.01 16.47", "the path's end": "Si41 4.26 6.87 13.69; Si43 4.02 1.39 13.73; Si44 6.76 4.13 13.73; Si48 1.28 3.90 13.69; Sn49 2.66 5.49 15.12; Si52 5.44 2.71 15.04; H75 6.34 1.81 15.82; F80 1.33 6.83 15.66; F81 3.15 5.00 16.93; H82 4.65 3.51 16.02"}, "run_times": ["search for the step's paths with the learned potential PET-MAD and D3(BJ) (82 atoms): 1,463 s on 16 vCPUs (AMD EPYC).", "starts for a second search with the learned potential PET-MAD and D3(BJ) (82 atoms): 214 s on 8 vCPUs (AMD EPYC).", "searches for saddles and their ends with a learned potential, and not DFT (82 atoms): 21 s on one shared H100.", "single points on a second search's paths with the learned potential PET-MAD and D3(BJ) (82 atoms): 34 s on 4 vCPUs (Intel Xeon).", "search for the lowest product with the learned potential PET-MAD and D3(BJ) (82 atoms): 185 s on 16 vCPUs (AMD EPYC).", "first guesses at the step's saddles with the learned potential PET-MAD and D3(BJ) (82 atoms): 260 s on 16 vCPUs (AMD EPYC).", "relaxations with a learned potential, and not DFT (82 atoms): 39 s on one shared H100.", "checks of the proposed structures with the learned potential PET-MAD and D3(BJ) (82 atoms): 30 s on 8 vCPUs (AMD EPYC).", "single points of a molecule or a capped cluster in HSE06-D3(BJ), ωB97M-V, r²SCAN+rVV10, in a triple-zeta basis, in PySCF, 4 runs (23 to 25 atoms): 207 to 853 s each on 16 vCPUs (AMD EPYC).", "single points of a molecule or a capped cluster in HSE06-D3(BJ), ωB97M-V, r²SCAN+rVV10, in a triple-zeta basis, in PySCF (2 atoms): 10 s on 8 vCPUs (AMD EPYC)."]}